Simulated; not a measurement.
{"formula": "RbNaTlF3", "space_group": "P2_1/m", "property": "Bader charges", "method": {"name": "r²SCAN, with Bader's analysis of the density", "program": "our DFT code", "known_error": "In our tests on over 100 crystals, our DFT code's and VASP's mean charges of an element differed by 0.01 e in the median, and by about 0.3 e at most, in perchlorates, where our DFT code's match a calculation with all the electrons."}, "notes": ["Sites are numbered by element in the order of the structure's list, and are given only where an element's atoms differ by 0.05 e or more.", "A Bader charge is not an oxidation state: in a salt it's usually smaller, and in an alloy it also counts how the atoms share the space.", "Our own script averages the atoms' charges, and gives any maximum of the density on a bond between two like atoms of a non-metal or metalloid to those atoms.", "The values leave out spin–orbit coupling.", "The remaining notes are on the crystal's structure and ground state.", "Without spin–orbit coupling, the gap in r²SCAN of a halide of Tl or Pb is typically about 10% too narrow.", "With spin–orbit coupling a gap in r²SCAN is usually too narrow, so it needn't be nearer the real one than the gap without."], "structure": {"cell": {"a": 7.231, "b": 3.493, "c": 9.989, "beta": 106.72}, "sites": [["Rb", "2e", 0.1814, 0.25, 0.1779], ["Na", "2e", 0.6685, 0.25, 0.0933], ["Tl", "2e", 0.317, 0.25, 0.592], ["F", "2e", 0.1282, 0.25, 0.8902], ["F", "2e", 0.5224, 0.25, 0.8598], ["F", "2e", 0.6525, 0.25, 0.5876]], "relaxed_in": "r²SCAN", "starting_structure": "a calculated one from the Alexandria database"}, "values": {"mean_charges_e": {"Rb": 0.89, "Na": 0.89, "Tl": 0.78, "F": -0.85}, "charges_of_unlike_sites_e": {"F1": -0.89, "F2": -0.87, "F3": -0.8}, "mean_basin_volumes_Å3": {"Rb": 24.6, "Na": 8.7, "Tl": 33.9, "F": 17.0}}, "ground_state": {"method": "r²SCAN", "program": "our DFT code", "energy_above_hull_meV_per_atom": 59, "magnetic_order": "none"}, "notes_on_the_results": {"notes": ["The basins leave out 2% of the cell, where the density is under 0.001 electrons per bohr³."]}, "run_times": {"this_property": ["Our DFT code, r²SCAN single point with Bader charges (12 atoms, 160 k-points): 31 s on 4 vCPUs (Intel Xeon)."]}}